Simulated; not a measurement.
{"formula": "Y3Au4Sn4", "space_group": "Immm", "property": "electric field gradients and quadrupole couplings", "method": {"name": "r²SCAN", "program": "dft", "known_error": "These runs use's own PAW data, which differ from the ground state's."}, "notes": ["The gradients are for atoms at rest. Vzz is the tensor's principal value of largest size. A coupling is the size of eQVzz/h, for the isotope's tabulated quadrupole moment Q (Stone, IAEA, INDC(NDS)-0833, 2021). A site's number counts its element's sites in the structure's order.", "Spin–orbit coupling is left out, which can move the gradients at and beside Au and Sn. In our tests it moved some heavy elements' by next to nothing, and Bi's in Bi₂Se₃ by over half."], "caution": "Some of these results are doubtful; see the notes after them.", "values": {"sites": {"Y1": {"Vzz_1e21_V_per_m2": -3.52, "asymmetry": 0.43}, "Y2": {"Vzz_1e21_V_per_m2": -1.66, "asymmetry": 0.27}, "Au": {"Vzz_1e21_V_per_m2": -8.72, "asymmetry": 0.55, "Vzz_axis": "at 55° to its shortest bond (to Sn)", "isotope": "197Au", "quadrupole_coupling_size_MHz": 115, "highest_NQR_line_MHz": 60.5}, "Sn1": {"Vzz_1e21_V_per_m2": -9.55, "asymmetry": 0.49}, "Sn2": {"Vzz_1e21_V_per_m2": 10.3, "asymmetry": 0.54}}}, "structure": {"cell": {"a": 4.552, "b": 7.219, "c": 15.438}, "sites": [["Y", "2a", 0, 0, 0], ["Y", "4j", 0.5, 0, 0.3697], ["Au", "8l", 0, 0.2967, 0.3312], ["Sn", "4h", 0, 0.197, 0.5], ["Sn", "4i", 0, 0, 0.214]], "relaxed_in": "r²SCAN", "starting_structure": "a guess, made by putting other elements into another crystal's structure, and relaxing or resizing it with learned potentials"}, "ground_state": {"method": "r²SCAN", "program": "dft", "energy_above_hull_meV_per_atom": 107, "magnetic_order": "none"}, "notes_on_the_results": {"notes": ["By Löwdin's projections in the DFT code, Au's d orbitals hold 9.65 electrons, and dxy + dx²−y² − (dxz + dyz)/2 − dz² is +0.02, with z along the axis of Vzz. These counts move charge from anions to cations, so they compare only between sites with like neighbours, and to about 0.03 electron. A positive imbalance makes Vzz more positive, but uneven p orbitals, which aren't counted, often outweigh it.", "The gradient at Au is less sure than the known error says. Those of linear gold(I) were 11 to 38% too small, and those of square-planar gold(III) up to 1.9 mm/s off, most of all where the measured one is near zero.", "At Y1, Y2, Sn1 and Sn2, a coarser mesh of k-points may change the gradient by up to a quarter, or by 0.04 × 10²¹ V/m² where it is small."]}, "run_times": {"this_property": ["r²SCAN single point with electric field gradients (11 atoms, 960 k-points): 1.8 min on 4 vCPUs (Intel Xeon).", "r²SCAN single point with electric field gradients on a coarser k-mesh as a check (11 atoms, 432 k-points): 33 s on 4 vCPUs (Intel Xeon).", "r²SCAN single point (11 atoms, 432 k-points): 12 s on 16 vCPUs (Intel Xeon).", "Together these used 13 vCPU-minutes."]}}